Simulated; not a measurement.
{"conductor": "WC (WC type)", "space_group": "P-6m2 (187)", "shape": "a free-standing wire along [10-10]", "atoms_in_the_bare_cut's_repeat": "W42C42", "nominal_diameter_nm_at_r²SCAN's_lattice": 1.49, "series": ["The wires of WC (WC type) along [10-10]"], "about": "The ballistic conductance counts the channels that are open along the current, with the atoms at rest. It's the most that this perfect periodic structure could pass, with ideal contacts, and isn't a resistivity: a real line conducts far less once it's longer than a mean free path, and roughness can scatter its surface's states most.", "method": "Plane-wave PAW DFT in VASP, in r²SCAN, PBEsol and RPBE, at 450 eV, with the datasets C and W_sv, about 11 Å of vacuum and no dipole correction. The structure is r²SCAN's, and in PBEsol and RPBE it's scaled evenly to that method's own bulk volume, without being relaxed again. The self-consistent run, which gives the work function, has a Gaussian smearing of 0.06 eV, and k-points that span 60 Å or more. In its fixed potential we took the bands and their slopes at 48 k-points in r²SCAN, on a mesh that is 3 times as fine near the Fermi level. Our own script then continued each level linearly across its cell of that mesh, found the chemical potential at 300 K, and averaged the number of open channels over the electrons' energies. The bulk's values are calculated likewise, along the same direction. The nominal diameter and cross-section are those of a cylinder that holds the conductor's atoms at the bulk's mean volume for an atom. The excess energy is at 0 K, over as much of the bulk crystal as its atoms make. 1 fΩ m² is 10⁻¹⁵ Ω m², and one quantum is 77.5 µS.", "structure_found_by": "Of the round cuts of about this diameter through the crystal, we took the one that breaks the fewest bonds for its girth and keeps near the formula, by a count of bonds and not by DFT. It keeps r²SCAN's bulk lattice along its axis, in the shortest repeat. PBEsol relaxed all its atoms, both as cut and from a shaken start with no symmetry. The shaken one ended no lower, to within 20 meV, so r²SCAN then relaxed the other. Longer repeats and other packings weren't searched, so it needn't be the lowest form, and a real wire might reconstruct or break up. r²SCAN's relaxation has 0.1 eV of smearing, and k-points that span 40 Å or more. With those it also tried a start with parallel moments and one with mixed signs. The cell is 0.062 eV lower with moments, so it was relaxed again with them, and the other methods start from those. Each method's final run also started from larger moments, whose state is taken, with no further relaxation, if it's over 3 meV lower. Another magnetic order may be lower still.", "tests": "Our sums gave free electrons' exact conductance within 1% in one, two and three dimensions, but they can miscount at a node or a small gap, usually upwards, unless the mesh there is very fine. Several metals' bulk conductances are within about 1% of those that a second code, our DFT code, gave by another method, and CoSi's and CuAl2's within 3%. A finer mesh moved most tested bulks' by at most about 1%. In six wires, of Cu, Ru, Mo, NiAl, CoSi and NbAs, a cutoff of 600 eV, 5 Å more vacuum or denser k-points in the self-consistent run moved r²SCAN's conductance by at most 1.3%, its excess energy by 0.2% and its work function by 0.09 eV (2%). Two other settings matter more. ", "lab_check": "The conductance hasn't been checked against measurements. The work functions missed our check, on 24 clean faces of ten elements, in films of 1.5 nm or more, against Derry, Kern and Worth's recommended values (as arXiv:1902.07811 quotes them). On average r²SCAN's were 0.28 eV (5.9%) off, PBEsol's 0.20 eV (4.2%) and RPBE's 0.41 eV (8.7%), mostly too low, where our mark was 5%. Their changes between faces were 38 to 43% off, against a mark of 35%, though about 89% had the right sign.", "doubts": ["Some of these results are doubtful; see the notes after them."], "results": {"r²SCAN": {"ballistic_conductance_along": {"[10-10]": {"in_quanta_of_2e2_over_h": 3.14, "per_area_of_the_cross_section_per_fOhm_m2": 0.14, "the_bulk's_per_fOhm_m2": 0.264, "over_the_bulk's": 0.529, "quanta_with_the_chemical_potential_shifted_by_eV": {"-0.2": 3.16, "-0.1": 2.5, "+0.1": 4.08, "+0.2": 5.24}, "percent_in_the_up_spin": 44, "conductivity_over_the_bulk's_if_all_states_had_one_lifetime": 0.13}}, "density_of_states_at_the_chemical_potential_per_eV_and_atom_of_the_conductor": 0.326, "the_bulk's_density_of_states": 0.135, "work_function_eV": 4.37, "excess_energy_eV_per_atom": 0.778, "excess_energy_per_nominal_surface_J_m2": 4.43, "moments_in_the_atoms'_spheres_muB": {"least": -0.25, "most": 0.42, "sum": 1.67}}, "PBEsol": {"lengths_scaled_by": 0.9952, "ballistic_conductance_along": {"[10-10]": {"in_quanta_of_2e2_over_h": 4.37, "per_area_of_the_cross_section_per_fOhm_m2": 0.196, "the_bulk's_per_fOhm_m2": 0.303, "over_the_bulk's": 0.648, "quanta_with_the_chemical_potential_shifted_by_eV": {"-0.2": 3.06, "-0.1": 3.77, "+0.1": 4.91, "+0.2": 4.95}, "conductivity_over_the_bulk's_if_all_states_had_one_lifetime": 0.169}}, "density_of_states_at_the_chemical_potential_per_eV_and_atom_of_the_conductor": 0.457, "the_bulk's_density_of_states": 0.15, "work_function_eV": 4.4, "excess_energy_eV_per_atom": 0.809, "excess_energy_per_nominal_surface_J_m2": 4.65, "moments_in_the_atoms'_spheres_muB": "none"}, "RPBE": {"lengths_scaled_by": 1.0065, "ballistic_conductance_along": {"[10-10]": {"in_quanta_of_2e2_over_h": 4.29, "per_area_of_the_cross_section_per_fOhm_m2": 0.189, "the_bulk's_per_fOhm_m2": 0.275, "over_the_bulk's": 0.687, "quanta_with_the_chemical_potential_shifted_by_eV": {"-0.2": 3.08, "-0.1": 3.67, "+0.1": 4.91, "+0.2": 5.01}, "percent_in_the_up_spin": 50, "conductivity_over_the_bulk's_if_all_states_had_one_lifetime": 0.189}}, "density_of_states_at_the_chemical_potential_per_eV_and_atom_of_the_conductor": 0.465, "the_bulk's_density_of_states": 0.151, "work_function_eV": 4.19, "excess_energy_eV_per_atom": 0.694, "excess_energy_per_nominal_surface_J_m2": 3.9, "moments_in_the_atoms'_spheres_muB": {"least": 0.0, "most": 0.09, "sum": 0.22}}}, "agreement_on_the_conductance_per_area": {"[10-10]": {"range_across_methods_as_percent_of_their_mean": 32, "it_is": "below the bulk's in every method"}}, "inside_the_wire": {"about": "In r²SCAN. The shares of the conductance along [10-10] weigh each state by its projections on the atoms' spheres, which favour d orbitals.", "a_bond_joins_atoms_of_the_ideal_cut_within_A": 2.64, "percent_of_the_bulk's_bonds_lost": 15, "mean_change_in_a_bond's_length_percent": -1.6, "widest_distance_across_between_nuclei_A": 14.0, "percent_of_atoms_that_lost_a_bond": 45, "percent_of_the_conductance_on_those": 70}, "structure_in_r²SCAN": {"repeat_A": [[5.0513, 0.0, 0.0]], "currents'_directions": {"[10-10]": [1.0, 0.0, 0.0]}, "atoms_A": [["W", -0.001, 6.45, 10.51], ["W", 2.527, 6.449, 11.952], ["C", 3.376, 5.032, 10.505], ["C", 3.377, 7.868, 10.506], ["C", 0.85, 5.028, 11.958], ["C", 0.851, 7.87, 11.96], ["W", 2.51, 6.451, 9.047], ["C", 0.83, 5.054, 9.062], ["C", 0.831, 7.849, 9.064], ["W", -0.005, 6.448, 13.412], ["C", 3.369, 5.049, 13.396], ["C", 3.37, 7.848, 13.398], ["W", -0.004, 9.3, 10.517], ["W", -0.004, 3.6, 10.514], ["W", 2.532, 9.3, 11.951], ["W", 2.53, 3.598, 11.949], ["W", -0.019, 6.452, 7.605], ["W", 2.529, 9.29, 9.065], ["W", 2.528, 3.612, 9.062], ["C", 3.331, 5.037, 7.611], ["C", 3.331, 7.867, 7.613], ["W", 0.017, 9.285, 13.398], ["W", 0.014, 3.611, 13.396], ["W", 2.521, 6.448, 14.855], ["C", 0.817, 5.024, 14.849], ["C", 0.819, 7.872, 14.85], ["C", 3.371, 2.211, 10.507], ["C", 3.372, 10.69, 10.512], ["C", 0.85, 2.179, 11.943], ["C", 0.851, 10.718, 11.946], ["W", -0.008, 9.242, 7.634], ["W", -0.008, 3.661, 7.63], ["C", 0.825, 2.202, 9.035], ["C", 0.826, 10.7, 9.039], ["W", 2.54, 9.236, 14.825], ["W", 2.539, 3.663, 14.824], ["W", 2.485, 6.453, 6.108], ["C", 3.378, 2.181, 13.415], ["C", 3.38, 10.716, 13.417], ["C", 0.818, 5.025, 6.114], ["C", 0.819, 7.881, 6.116], ["W", -0.019, 6.448, 16.351], ["C", 3.401, 2.252, 7.67], ["C", 3.401, 10.654, 7.675], ["C", 3.36, 5.02, 16.339], ["C", 3.362, 7.875, 16.339], ["W", 2.564, 9.312, 6.181], ["W", 2.563, 3.594, 6.177], ["W", 0.041, 12.2, 10.453], ["W", 0.041, 0.699, 10.446], ["W", 2.548, 12.17, 11.961], ["W", 2.551, 0.729, 11.954], ["C", 0.916, 2.23, 14.803], ["C", 0.92, 10.66, 14.809], ["W", 2.551, 12.131, 9.028], ["W", 2.552, 0.772, 9.019], ["W", 0.053, 9.308, 16.289], ["W", 0.052, 3.588, 16.291], ["W", 0.038, 12.109, 13.445], ["W", 0.029, 0.784, 13.425], ["W", -0.133, 6.453, 4.767], ["C", 0.841, 2.243, 6.115], ["C", 0.842, 10.664, 6.12], ["C", 3.437, 5.005, 4.84], ["C", 3.437, 7.903, 4.842], ["W", -0.04, 11.949, 7.499], ["W", -0.041, 0.953, 7.495], ["W", 2.405, 6.448, 17.681], ["C", 3.36, 2.214, 16.359], ["C", 3.34, 10.681, 16.361], ["W", 2.549, 11.88, 14.946], ["W", 2.548, 1.03, 14.959], ["W", -0.119, 9.305, 4.93], ["W", -0.12, 3.602, 4.926], ["C", 0.91, 4.991, 17.62], ["C", 0.916, 7.908, 17.614], ["C", 3.338, -0.36, 10.46], ["C", 3.335, 13.26, 10.471], ["C", 0.824, -0.39, 12.119], ["C", 0.816, 13.283, 12.123], ["C", 0.899, -0.307, 8.668], ["C", 0.896, 13.208, 8.677], ["W", 2.447, 9.267, 17.557], ["W", 2.434, 3.628, 17.553]], "their_moments_muB": [0.0, 0.0, 0.0, 0.0, 0.0, 0.0, 0.0, 0.0, 0.0, 0.0, 0.0, 0.0, 0.0, 0.0, -0.01, 0.0, 0.0, 0.0, 0.01, 0.0, 0.0, -0.01, 0.02, 0.01, 0.0, 0.0, 0.0, 0.0, 0.0, 0.0, 0.01, 0.02, 0.0, 0.0, 0.0, 0.01, -0.01, 0.0, 0.0, 0.0, 0.0, 0.0, 0.0, 0.0, 0.0, 0.0, 0.07, 0.05, 0.01, 0.0, -0.01, 0.03, 0.01, -0.01, 0.0, 0.0, 0.0, 0.1, -0.1, 0.1, 0.41, 0.0, 0.0, -0.03, -0.03, 0.06, 0.03, 0.41, 0.0, 0.0, -0.22, 0.23, 0.17, 0.16, -0.02, -0.03, 0.01, -0.02, -0.01, 0.0, 0.0, 0.0, 0.12, 0.16]}, "notes_on_the_results": {"doubts": ["It has moments in r²SCAN, unlike the bulk in these runs. r²SCAN tends to overestimate a metal's moments, so they may be too large or spurious.", "The methods differ by over half on the largest moment, which is part of their spread."]}, "run_times": ["r²SCAN relaxation of a bulk crystal, in VASP, 2 runs (2 atoms): 16 to 41 s each on 16 vCPUs (AMD EPYC, Intel Xeon).", "r²SCAN bands of a bulk crystal, in VASP (2 atoms): 1,062 s on 16 vCPUs (AMD EPYC).", "PBEsol relaxation of a bulk crystal, in VASP, 2 runs (2 atoms): 11 to 50 s each on 16 vCPUs (AMD EPYC, Intel Xeon).", "PBEsol bands of a bulk crystal, in VASP (2 atoms): 257 s on 16 vCPUs (AMD EPYC).", "RPBE relaxation of a bulk crystal, in VASP, 2 runs (2 atoms): 10 to 38 s each on 16 vCPUs (AMD EPYC, Intel Xeon).", "RPBE bands of a bulk crystal, in VASP (2 atoms): 310 s on 16 vCPUs (AMD EPYC).", "PBEsol relaxation of a wire, in VASP, 2 runs (84 atoms): 5,971 to 9,138 s each on 32 vCPUs (AMD EPYC).", "r²SCAN relaxation of a wire, in VASP, 2 runs (84 atoms): 5,632 to 11,277 s each on 32 vCPUs (AMD EPYC).", "r²SCAN single point of a wire, in VASP, 3 runs (84 atoms): 5,960 to 7,788 s each on 32 vCPUs (AMD EPYC).", "r²SCAN relaxation of a wire, in VASP, which ended unfinished, 3 runs (84 atoms): 9,779 to 41,858 s each on 32 vCPUs (AMD EPYC).", "r²SCAN bands of a wire, in VASP (84 atoms): 47,321 s on 32 vCPUs (AMD EPYC).", "r²SCAN single point of a bulk crystal, in VASP (2 atoms): 114 s on 16 vCPUs (AMD EPYC).", "PBEsol bands of a wire, in VASP (84 atoms): 28,767 s on 32 vCPUs (Intel Xeon).", "PBEsol single point of a wire, in VASP (84 atoms): 4,877 s on 32 vCPUs (Intel Xeon).", "PBEsol single point of a bulk crystal, in VASP (2 atoms): 26 s on 16 vCPUs (Intel Xeon).", "RPBE bands of a wire, in VASP (84 atoms): 28,710 s on 32 vCPUs (AMD EPYC).", "RPBE single point of a wire, in VASP (84 atoms): 6,299 s on 32 vCPUs (Intel Xeon).", "RPBE single point of a bulk crystal, in VASP (2 atoms): 47 s on 16 vCPUs (AMD EPYC)."]}